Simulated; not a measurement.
{"title": "an adsorbed WI₂ taking I from the terrace, and leaving as WI₃, on W(110) with 1 I on the cell's terrace", "sort": "a metal adatom's uptake of a ligand, and its desorption", "process": "chemical etching, by neutral molecules or atoms in a vacuum, with no ions, light or solvent", "equation": "*WI₂ + *I → WI₃(g)", "notation": "A star marks an atom or group that is bound to the metal, and (g) one molecule in the gas. The adatom is written with every ligand that touches it, whether or not that also touches the terrace.", "surface": "W(110), with one W adatom as *WI₂, and 1 further I on the terrace in each cell (0.9 per nm²). A learned potential relaxed 240 arrangements, and DFT 3 of the lowest that have just those ligands on the adatom, a further I near it and a whole terrace. The lowest that kept those ligands and the terrace in DFT is used, and another form may be lower.", "series": [{"series": "A metal's adatom takes a ligand from the terrace and desorbs (the element that it takes: I; the atoms of that element that it already has: 2; its other ligands, which are O atoms: 0; the atoms of that element on the cell's terrace: 1)", "what_changes": "the metal and its face", "here": "W on W(110)"}, {"series": "A metal's adatom takes a ligand from the terrace and desorbs (the metal and its face: W on W(110); the atoms of that element that it already has: 2; its other ligands, which are O atoms: 0; the atoms of that element on the cell's terrace: 1)", "what_changes": "the element that it takes", "here": "I"}, {"series": "A metal's adatom takes a ligand from the terrace and desorbs (the metal and its face: W on W(110); the element that it takes: I; its other ligands, which are O atoms: 0; the atoms of that element on the cell's terrace: 1)", "what_changes": "the atoms of that element that it already has", "here": 2}, {"series": "A metal's adatom takes a ligand from the terrace and desorbs (the metal and its face: W on W(110); the element that it takes: I; the atoms of that element that it already has: 2; its other ligands, which are O atoms: 0)", "what_changes": "the atoms of that element on the cell's terrace", "here": 1}], "method": {"slab": "The slab was cut from the bulk crystal, with 4 atomic layers. The lowest 2 are held at the bulk's places. For this record DFT relaxed all but the 32 held atoms of the slab's 68 (W₆₅I₃), in a periodic cell of 10.95 by 10.95 Å at 109° (1.13 nm²) that is 25 Å high.", "dft": "Plane-wave PAW DFT, with a cutoff of 510 eV (around which the plane waves fade out), a 3×3 mesh of k-points centred on Γ, Gaussian smearing of 0.2 eV and a dipole correction. Each gas is one molecule in a box, at the same cutoff. Structures were converged on r²SCAN+rVV10's own forces, to 0.03 eV/Å unless a doubt says otherwise, by our optimiser, in which a learned potential only chooses the next point. Each energy is then a single point with a search for lower electronic states, magnetic ones included. The values in rev-vdW-DF2 and RPBE are such single points on r²SCAN+rVV10's structures, and not those methods' own minima or saddles. RPBE has no dispersion term, so can put a state that dispersion binds, as it does a large adsorbed molecule, far too high.", "search": "Paths were searched with the potential PET-MAD (PET-MAD-S 1.6, learned from r²SCAN without spin), with D3(BJ) added. From 2 choices of reacting atoms it relaxed 95 poses with the bonds half made, tried to climb from 2 of them to saddles, and drove the bonds from 10 other starts, and found 5 paths, repeats included. The choices were of these sorts: with I pulled along the terrace; with I pulled off the terrace. 2 of the lowest paths were then tried in DFT. The record gives the lowest, preferring those without side reactions. Each saddle has a negative curvature in DFT, and was followed down on both sides. A lower path, or another reaction altogether, may exist. Beside those counts, a second search from 22 new starts, with another learned potential, offered DFT two further paths. The path that is given came from it. A further search with the first potential set a terrace's I down all around the group, and pulled it in from 8 places where it came to rest. That gave no path, or none that looked clearly better, for DFT to follow.", "zero_point_terms": "They are harmonic, from the vibrations of 8 atoms at and around the reacting bonds, with all the others held.", "warnings": "The optimiser's points go through the program's interface for dynamics, which can warn of a trajectory's energy whenever the search jumps to an unrelated structure. A real change of electronic state at a given structure shows against its single point, and is then listed as a doubt."}, "known_errors": ["This sort of step hasn't been checked against measurements. In a related check of 14 measured bonds of H, O, Cl and I atoms to metals, r²SCAN+rVV10 overbound by a mean 12% (28% in the four with a halogen), where RPBE erred by 5%.", "In 25 such steps whose site and path were searched again, from other seeds and harder, the barrier moved by a mean 0.09 eV (16%). It fell by 0.1 to 0.2 eV in four, and rose by 0.1 to 0.5 eV in six. ", "Energies are electronic ones, extrapolated to no smearing, with no zero-point, thermal or entropy terms and no spin–orbit coupling. They hold for this slab and coverage, and the slab's size wasn't varied for this case.", "The adatom stands for one that a step edge, an ion or earlier etching has supplied, and the cost of making it isn't included. Real metals often etch through a thicker reacted layer, or as dimers and trimers, which weren't calculated."], "doubts": ["The leaving molecule has an open shell, for which semilocal DFT without spin–orbit coupling is less sure. That bears only on the energies to the gas.", "Some of these results are doubtful; see the notes after them."], "reacting_bonds": {"mechanism_searched": "The adatom binds one more I, which may also stay bound to the terrace. The path ends at the adsorbed WI₃, if that has a minimum, and the desorption is then given only as an energy.", "bonds_to_form": ["W65–I68"], "bonds_free_to_break_or_stay": ["W64–I68", "W61–I68", "W60–I68"]}, "outcome": "Two saddles were found on the path. The step's largest rise is from the surface before the step to the products apart. Another ligand's bond also changes on the way, so the path isn't that of this uptake alone. At the path's end the new ligand is clear of the terrace.", "values": [{"quantity": "barrier, on a path with further reactions", "definition": "The energy of saddle 2 less that of the surface before the step. It's the path's largest rise from a minimum to a later saddle.", "eV": {"r²SCAN+rVV10": 0.9, "rev-vdW-DF2": 0.83, "RPBE": 0.68}, "agreement": "The slab's 2 methods with dispersion span 0.07 eV, or 8% of r²SCAN+rVV10's value.", "zero_point_term_to_add_eV": {"r²SCAN+rVV10": -0.01}}, {"quantity": "reverse barrier, with further reactions", "definition": "The energy of saddle 2 less that of the path's end. It's the largest such rise on the way back from the path's end, from a minimum that has the new bond, and before any clearly lower one that lacks it. It isn't that of the equation as written, since other bonds have changed too (in the path's end, W65–I66 and W65–I67 parted).", "eV": {"r²SCAN+rVV10": 0.54, "rev-vdW-DF2": 0.53, "RPBE": 0.64}, "agreement": "The slab's 2 methods with dispersion span 0.01 eV, or 2% of r²SCAN+rVV10's value.", "zero_point_term_to_add_eV": {"r²SCAN+rVV10": 0.0}}, {"quantity": "largest rise", "definition": "Each method's own largest rise from one state to a later one, between the reactants and the products, among the states that it calculated. In r²SCAN+rVV10 it's from the surface before the step to the products apart.", "eV": {"r²SCAN+rVV10": 7.91, "rev-vdW-DF2": 7.55, "RPBE": 5.37}, "agreement": "The slab's 2 methods with dispersion span 0.36 eV, or 5% of r²SCAN+rVV10's value.", "zero_point_term_to_add_eV": {"r²SCAN+rVV10": -0.03}}, {"quantity": "reaction energy", "definition": "The energy of the products apart less that of the surface before the step. It's negative where the step releases energy. The surface after was relaxed from this path's end, and may not be in its lowest form.", "eV": {"r²SCAN+rVV10": 7.91, "rev-vdW-DF2": 7.55, "RPBE": 5.37}, "agreement": "The slab's 2 methods with dispersion agree on the sign, and span 0.36 eV, or 5% of r²SCAN+rVV10's value. RPBE, without dispersion, has the same sign as r²SCAN+rVV10.", "zero_point_term_to_add_eV": {"r²SCAN+rVV10": -0.03}}, {"quantity": "reaction energy before anything leaves, with further reactions", "definition": "The energy of the path's end less that of the surface before the step. The path's end may not be the adsorbed product's lowest form. It isn't that of the equation as written, since other bonds have changed too (in the path's end, W65–I66 and W65–I67 parted).", "eV": {"r²SCAN+rVV10": 0.36, "rev-vdW-DF2": 0.3, "RPBE": 0.04}, "agreement": "The slab's 2 methods with dispersion agree on the sign, and span 0.06 eV, or 17% of r²SCAN+rVV10's value. RPBE, without dispersion, has the same sign as r²SCAN+rVV10.", "zero_point_term_to_add_eV": {"r²SCAN+rVV10": -0.01}}, {"quantity": "desorption energy of what leaves, with further reactions", "definition": "The energy of the products apart less that of the path's end. It includes the surface's relaxation afterwards, and no barrier to it was searched for. The path's end may not be the adsorbed product's lowest form. It isn't that of the equation as written, since other bonds have changed too (in the path's end, W65–I66 and W65–I67 parted).", "eV": {"r²SCAN+rVV10": 7.54, "rev-vdW-DF2": 7.25, "RPBE": 5.33}, "agreement": "The slab's 2 methods with dispersion agree on the sign, and span 0.29 eV, or 4% of r²SCAN+rVV10's value. RPBE, without dispersion, has the same sign as r²SCAN+rVV10.", "zero_point_term_to_add_eV": {"r²SCAN+rVV10": -0.02}}, {"quantity": "reaction energy to the lowest adsorbed product found", "definition": "The energy of the lowest adsorbed product found, less that of the surface before the step. It came from a later check, which compared the minima that DFT had already met with any new ones that a learned potential proposed and DFT relaxed. No path to it is given. In it the adatom is on 3 terrace atoms, and has I at 2.91 Å (on 3 terrace atoms), I at 2.96 Å (on 2 terrace atoms) and I at 2.97 Å (on 3 terrace atoms).", "eV": {"r²SCAN+rVV10": 0.66, "rev-vdW-DF2": 0.6, "RPBE": 0.58}, "agreement": "The slab's 2 methods with dispersion agree on the sign, and span 0.06 eV, or 9% of r²SCAN+rVV10's value. RPBE, without dispersion, has the same sign as r²SCAN+rVV10."}, {"quantity": "desorption energy from the lowest adsorbed product found", "definition": "The energy of the products apart less that of this adsorbed product. No barrier to it was searched for.", "eV": {"r²SCAN+rVV10": 7.25, "rev-vdW-DF2": 6.96, "RPBE": 4.78}, "agreement": "The slab's 2 methods with dispersion agree on the sign, and span 0.29 eV, or 4% of r²SCAN+rVV10's value. RPBE, without dispersion, has the same sign as r²SCAN+rVV10."}], "states": {"about": "All of these are r²SCAN+rVV10's, unless a key names another method. An atom's number is its place in the cell, and a bonded neighbour is any atom within about 1.3 times the sum of the covalent radii, which at a saddle can be a mere contact. Energies count from the surface before the step, with any arriving gas far away. An imaginary wavenumber is from DFT's curvature along a direction that the optimiser's model gave, so its size is a lower limit. Atoms' moments are Hirshfeld's. Where a molecule has no bound empty level, its LUMO is a state of its box. A d band's centre is taken from 10 eV below the Fermi level to 5 eV above. The dipole is the whole cell's, and is positive where its positive end is on top.", "in_order": [{"state": "the surface before the step", "is": "a minimum", "energy_eV": 0.0, "lengths_Å": {"W65–I68": 4.82, "W64–I68": 2.87, "W61–I68": 2.85, "W60–I68": 2.84}, "bonded_neighbours_Å": {"W60": "10 W at 2.68 to 3.21, I68 2.84", "W61": "10 W at 2.68 to 3.21, I68 2.85", "W64": "10 W at 2.68 to 3.19, I68 2.87", "W65": "W53 2.49, W52 2.57, W49 2.59, W56 3.26, I66 2.83, I67 2.90", "I68": "W60 2.84, W61 2.85, W64 2.87"}, "bader_charges_e": {"W60": 0.05, "W61": 0.03, "W64": 0.08, "W65": 0.06, "I68": -0.44}, "work_function_eV": 3.87, "d_band_centres_from_the_fermi_level_eV": {"W60": -0.36, "W61": -0.35, "W64": -0.37, "W65": -0.29}, "dipole_e_Å": 0.76}, {"state": "the path's start", "is": "a minimum", "energy_eV": 0.0, "lengths_Å": {"W65–I68": 4.82, "W64–I68": 2.87, "W61–I68": 2.85, "W60–I68": 2.84}}, {"state": "saddle 1", "is": "a saddle", "energy_eV": 0.79, "lengths_Å": {"W65–I68": 3.23, "W64–I68": 2.89, "W61–I68": 2.81, "W60–I68": 4.12}, "angles_deg": {"W64–I68–W65": 97, "W61–I68–W65": 100, "W60–I68–W65": 136}, "imaginary_wavenumber_per_cm": 24, "bonded_neighbours_Å": {"W60": "10 W at 2.66 to 3.16", "W61": "10 W at 2.64 to 3.20, I68 2.81", "W64": "10 W at 2.70 to 3.15, I68 2.89", "W65": "W53 2.46, W49 2.46, W54 3.20, W52 3.25, I66 2.76, I67 2.77, I68 3.23", "I68": "W61 2.81, W64 2.89, W49 3.04, W65 3.23"}, "bader_charges_e": {"W60": -0.04, "W61": 0.04, "W64": 0.05, "W65": 0.29, "I68": -0.4}, "work_function_eV": 4.1, "dipole_e_Å": 0.61, "other_bonds_since_the_reactants": "W49–I68 and W54–W65 formed, and W49–I67, W51–I66, W52–W65 and W56–W65 parted"}, {"state": "intermediate 1", "is": "a minimum", "energy_eV": 0.4, "lengths_Å": {"W65–I68": 3.56, "W64–I68": 2.88, "W61–I68": 2.81, "W60–I68": 4.08}, "other_bonds_since_the_reactants": "W49–I68, W50–W65, W53–I66, W54–W65 and W55–I67 formed, and W49–I67, W51–I66, W52–W65 and W56–W65 parted"}, {"state": "saddle 2", "is": "a saddle", "energy_eV": 0.9, "lengths_Å": {"W65–I68": 2.79, "W64–I68": 4.62, "W61–I68": 4.01, "W60–I68": 5.78}, "angles_deg": {"W64–I68–W65": 81, "W61–I68–W65": 80, "W60–I68–W65": 104}, "imaginary_wavenumber_per_cm": 36, "bonded_neighbours_Å": {"W60": "10 W at 2.68 to 3.15", "W61": "10 W at 2.69 to 3.16", "W64": "10 W at 2.65 to 3.16", "W65": "W49 2.51, W54 2.62, W53 2.63, W50 3.25, I68 2.79, I67 2.83, I66 2.93", "I68": "W65 2.79"}, "bader_charges_e": {"W60": -0.04, "W61": -0.03, "W64": -0.04, "W65": 0.3, "I68": -0.5}, "work_function_eV": 4.68, "dipole_e_Å": 0.25, "other_bonds_since_the_reactants": "W50–W65, W53–I66, W54–W65 and W55–I67 formed, and W49–I67, W51–I66, W52–W65 and W56–W65 parted"}, {"state": "the path's end", "is": "a minimum", "energy_eV": 0.36, "lengths_Å": {"W65–I68": 2.68, "W64–I68": 6.44, "W61–I68": 5.83, "W60–I68": 7.92}, "bonded_neighbours_Å": {"W60": "10 W at 2.67 to 3.15", "W61": "10 W at 2.68 to 3.16", "W64": "10 W at 2.65 to 3.18", "W65": "W49 2.49, W54 2.50, W50 2.74, W53 2.82, I68 2.68", "I68": "W65 2.68"}, "bader_charges_e": {"W60": -0.04, "W61": -0.05, "W64": -0.06, "W65": 0.24, "I68": -0.51}, "work_function_eV": 4.94, "dipole_e_Å": 0.09, "other_bonds_since_the_reactants": "W50–W65, W51–I67, W53–I66, W54–W65 and W55–I67 formed, and W49–I67, W51–I66, W52–W65, W54–I67, W56–W65 and W65–I66 parted"}, {"state": "the surface after the step", "is": "a minimum", "bonded_neighbours_Å": {"W60": "10 W at 2.68 to 3.16", "W61": "10 W at 2.68 to 3.16", "W64": "10 W at 2.68 to 3.16"}, "bader_charges_e": {"W60": -0.06, "W61": -0.06, "W64": -0.06}, "work_function_eV": 4.99, "dipole_e_Å": 0.06}, {"state": "the leaving gas", "is": "a molecule of WI₃", "lengths_Å": {"W65–I68": 2.58}, "bonded_neighbours_Å": {"W65": "I66 2.58, I68 2.58, I67 2.58", "I68": "W65 2.58"}, "bader_charges_e": {"W65": 1.09, "I68": -0.36}, "moments_muB": {"molecule": 3.0, "W65": 2.73}, "homo_lumo_gap_eV": {"r²SCAN+rVV10": 1.37}}]}, "structures": {"about": "Positions in Å of the reacting groups and the atoms that hold them, with the vacuum along +z. The minima and saddles are r²SCAN+rVV10's. The slab is periodic in its plane, so two bonded atoms may be printed a cell apart.", "the path's start": "W49 3.64 5.16 12.69; W50 2.71 7.76 12.68; W51 1.83 10.31 12.67; W52 4.51 2.59 12.70; W53 6.44 5.17 12.64; W54 5.49 7.75 12.69; W55 4.59 10.33 12.62; W56 7.31 2.61 12.70; W60 9.99 2.57 12.66; W61 0.89 5.18 12.64; W64 1.83 2.53 12.68; W65 5.17 4.23 14.57; I66 5.96 1.56 15.09; I67 4.09 6.86 15.12; I68 0.41 3.58 14.94", "saddle 1": "W49 3.59 5.12 12.63; W50 2.72 7.77 12.70; W51 1.84 10.33 12.62; W52 4.59 2.59 12.69; W53 6.47 5.21 12.62; W54 5.50 7.71 12.73; W55 4.56 10.32 12.63; W56 7.33 2.58 12.72; W60 10.01 2.58 12.64; W61 0.85 5.18 12.68; W64 1.83 2.55 12.66; W65 5.04 5.17 14.62; I66 5.87 2.63 15.31; I67 4.22 7.73 15.31; I68 1.99 4.18 15.04", "saddle 2": "W49 3.60 5.15 12.63; W50 2.74 7.73 12.68; W51 1.80 10.32 12.63; W52 4.54 2.57 12.67; W53 6.41 5.20 12.73; W54 5.53 7.76 12.70; W55 4.56 10.35 12.67; W56 7.34 2.58 12.68; W60 10.04 2.58 12.64; W61 0.89 5.16 12.66; W64 1.82 2.59 12.61; W65 4.80 6.12 14.61; I66 5.92 3.45 15.06; I67 4.01 8.80 15.04; I68 2.69 5.32 16.24", "the path's end": "W49 3.60 5.13 12.62; W50 2.76 7.69 12.79; W51 1.76 10.33 12.66; W52 4.55 2.56 12.69; W53 6.36 5.22 12.78; W54 5.52 7.77 12.63; W55 4.57 10.35 12.69; W56 7.36 2.58 12.66; W60 10.04 2.59 12.63; W61 0.89 5.17 12.65; W64 1.83 2.59 12.61; W65 4.51 6.47 14.51; I66 6.09 3.32 15.00; I67 3.06 9.59 15.00; I68 4.37 6.35 17.18"}, "notes_on_the_results": {"doubts": ["By the path's end, W65–I66 and W65–I67 parted too. The equation doesn't show that, and the energies include it."]}, "run_times": ["search for an adatom's site with the learned potential PET-MAD and D3(BJ), 2 runs (68 atoms): 265 to 378 s each on 16 vCPUs (AMD EPYC).", "r²SCAN+rVV10 relaxation, with the learned potential PET-MAD choosing the steps, 6 runs (64 to 68 atoms): 151 to 1,186 s each on 16 vCPUs (AMD EPYC, AMD EPYC 9755, Intel Xeon, Intel Xeon 6975P-C).", "r²SCAN+rVV10 single point, with a search for lower electronic states, 11 runs (64 to 68 atoms): 485 to 2,960 s each on 16 vCPUs (AMD EPYC, AMD EPYC 9755, Intel Xeon).", "r²SCAN+rVV10 relaxations of a molecule in the DFT code, from several shapes and spins (4 atoms): 1,594 s on 8 vCPUs (Intel Xeon).", "search for the step's paths with the learned potential PET-MAD and D3(BJ) (68 atoms): 743 s on 16 vCPUs (AMD EPYC).", "starts for a second search with the learned potential PET-MAD and D3(BJ) (68 atoms): 156 s on 8 vCPUs (AMD EPYC).", "searches for saddles and their ends with a learned potential, and not DFT (68 atoms): 40 s on one shared H100.", "single points on a second search's paths with the learned potential PET-MAD and D3(BJ) (68 atoms): 45 s on 4 vCPUs (AMD EPYC).", "r²SCAN+rVV10 search for saddles and their ends in the DFT code, with the learned potential PET-MAD choosing the steps (68 atoms): 5,812 s on 16 vCPUs (AMD EPYC).", "r²SCAN+rVV10 relaxation of a molecule in the DFT code, with the learned potential PET-MAD choosing the steps, 2 runs (4 atoms): 57 to 137 s each on 8 vCPUs (Intel Xeon).", "r²SCAN+rVV10 single point of a molecule in the DFT code, with a search for lower electronic states, 2 runs (4 atoms): 69 to 95 s each on 8 vCPUs (Intel Xeon).", "rev-vdW-DF2 single point of a molecule in the DFT code, with a search for lower electronic states (4 atoms): 69 s on 8 vCPUs (Intel Xeon).", "RPBE single point of a molecule in the DFT code, with a search for lower electronic states (4 atoms): 65 s on 8 vCPUs (Intel Xeon).", "rev-vdW-DF2 single point, with a search for lower electronic states, 2 runs (68 atoms): 270 to 666 s each on 16 vCPUs (AMD EPYC, AMD EPYC 9755).", "RPBE single point, with a search for lower electronic states, 2 runs (68 atoms): 543 to 605 s each on 16 vCPUs (AMD EPYC 9755, Intel Xeon).", "rev-vdW-DF2 single points on 4 structures in the DFT code, with a search for lower electronic states (68 atoms): 2,366 s on 16 vCPUs (Intel Xeon).", "RPBE single points on 4 structures in the DFT code, with a search for lower electronic states (68 atoms): 3,778 s on 16 vCPUs (Intel Xeon).", "r²SCAN+rVV10 force constants by finite differences in the DFT code, 5 runs (64 to 68 atoms): 630 to 2,756 s each on 16 vCPUs (AMD EPYC, AMD EPYC 9755).", "r²SCAN+rVV10 force constants by finite differences in the DFT code (4 atoms): 333 s on 8 vCPUs (Intel Xeon).", "search for paths from an adatom's other sides with the learned potential PET-MAD and D3(BJ) (68 atoms): 1,001 s on 16 vCPUs (AMD EPYC)."]}